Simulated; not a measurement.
{"formula": "La2PtCu3Al4", "space_group": "P-4m2", "property": "Bader charges", "method": {"name": "r²SCAN, with Bader's analysis of the density", "program": "our DFT code", "known_error": "In our tests on over 100 crystals, our DFT code's and VASP's mean charges of an element differed by 0.01 e in the median, and by about 0.3 e at most, in perchlorates, where our DFT code's match a calculation with all the electrons."}, "notes": ["Sites are numbered by element in the order of the structure's list, and are given only where an element's atoms differ by 0.05 e or more.", "A Bader charge is not an oxidation state: in a salt it's usually smaller, and in an alloy it also counts how the atoms share the space.", "Our own script averages the atoms' charges, and gives any maximum of the density on a bond between two like atoms of a non-metal or metalloid to those atoms.", "Electrons between the atoms, as in an electride, count as an atom's unless the density has a maximum there.", "The values leave out spin–orbit coupling."], "structure": {"cell": {"a": 4.285, "c": 10.285}, "sites": [["La", "2g", 0, 0.5, 0.2497], ["Pt", "1a", 0, 0, 0], ["Cu", "1b", 0.5, 0.5, 0], ["Cu", "2g", 0, 0.5, 0.6293], ["Al", "1c", 0.5, 0.5, 0.5], ["Al", "1d", 0, 0, 0.5], ["Al", "2g", 0, 0.5, 0.8746]], "relaxed_in": "r²SCAN", "starting_structure": "a calculated one from the Alexandria database"}, "values": {"mean_charges_e": {"La": 1.51, "Pt": -2.51, "Cu": -1.64, "Al": 1.11}, "charges_of_unlike_sites_e": {"Cu1": -0.94, "Cu2": -1.99, "Al1": 0.92, "Al2": 0.9, "Al3": 1.3}, "mean_basin_volumes_Å3": {"La": 21.9, "Pt": 29.7, "Cu": 22.8, "Al": 11.7}}, "ground_state": {"method": "r²SCAN", "program": "our DFT code", "energy_above_hull_meV_per_atom": 57, "magnetic_order": "none"}, "run_times": {"this_property": ["Our DFT code, r²SCAN single point with Bader charges (10 atoms, 486 k-points): 47 s on 4 vCPUs (AMD EPYC)."]}}